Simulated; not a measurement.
{"formula": "TiVN2", "space_group": "P4/mmm", "property": "vacancy", "of": {"defect": "N vacancy", "site": ["N", "1b", 0, 0, 0.5], "charge": 0}, "method": {"name": "r²SCAN supercell, relaxed in a fixed cell", "program": "dft", "known_error": "In 25 pure metals the vacancy's energy was 0.3 eV from the measured one on average and up to 1.1 eV off; no alloy or metallic compound was checked, and of magnetic compounds only two oxides, whose O vacancies were 0.3 and 0.9 eV too high."}, "notes": ["It is in an antiferromagnetic supercell of 96 atoms that repeats every 10.3 Å.", "In the compound the chemical potential of N is at most its element's, and wherever it is lower, the vacancy costs less by as much.", "An element's sites are numbered in the order in which the structure lists them.", "The remaining notes are on the crystal's structure and ground state.", "r²SCAN can give a metal moments that are too large, or that the real one lacks, and can choose the wrong order."], "caution": "The crystal's structure or ground state is in some doubt; see the notes after the results.", "structure": {"cell": {"a": 2.975, "c": 4.195}, "sites": [["Ti", "1a", 0, 0, 0], ["V", "1d", 0.5, 0.5, 0.5], ["N", "1b", 0, 0, 0.5], ["N", "1c", 0.5, 0.5, 0]], "relaxed_in": "r²SCAN", "starting_structure": "an ordered model of a disordered alloy, made by putting other elements into a structure from the Materials Project or the Crystallography Open Database and relaxing it with the learned potential PET-OMat"}, "values": {"formation_energy_with_its_atom_put_in_its_element_eV": 2.4, "the_same_with_no_atom_moved_eV": 2.56, "element_as": "N₂ molecules", "change_of_net_moment_muB": 0.0}, "ground_state": {"method": "r²SCAN", "program": "dft", "energy_above_hull_meV_per_atom": 25, "magnetic_order": "antiferromagnetic"}, "notes_on_the_results": {"notes": ["Of the sites that DFT relaxed, the cheapest is N1.", "Relaxing moves the nearest atoms: 2 Ti by 0.10 Å outwards on average; 4 V by under 0.01 Å on average.", "A learned potential (PET-OMat) finds the crystal itself ready to distort, which may be its own error, so DFT started from the undistorted crystal. Other minima weren't looked for, and one may be lower. Also relaxed: N2, 0.38 eV higher (its largest move is Ti's 0.09 Å). That comparison is only on the relaxation's coarser k-points.", "The remaining notes are on the crystal's structure and ground state.", "In its magnetic order, a distortion strains the crystal by up to 0.3%, which is averaged out in the structure that is given."]}, "run_times": {"this_property": ["The learned potential PET-OMat, relaxations of a supercell with a vacancy (95 atoms, 2 defect positions): 34 s on 16 vCPUs (AMD EPYC).", "r²SCAN relaxation in a fixed cell, 3 runs (3×3×3 k-mesh, spin-polarised): from 3.0 min (96 atoms, 5 steps) to 4.7 min (95 atoms, 7 steps) on 16 vCPUs (AMD EPYC), summing to 12 min.", "r²SCAN single point, 3 runs (spin-polarised): from 14 s (8 atoms, 2,304 k-points) to 8.0 min (95 atoms, 192 k-points) on 16 vCPUs (AMD EPYC), summing to 10 min.", "r²SCAN single point (8 atoms, 324 k-points, spin-polarised): 12 s on 4 vCPUs (AMD EPYC).", "Together these used 6.0 vCPU-hours.", "Its runs, timed or not, include those on the perfect crystal, but not any shared ones behind its element's energy."]}}